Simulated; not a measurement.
{"reaction": "[Ni(H₂O)₆]²⁺ + C₄H₄O₆²⁻ ⇌ [Ni(C₄H₄O₆)(H₂O)₅] + H₂O", "what": "Binding of C₄H₄O₆²⁻, to give Ni(II) with 1 × L-tartrate, at a net charge of 0", "ligand": {"name": "L-tartrate", "as_a_neutral_molecule": "C₄H₆O₆", "SMILES_without_its_movable_protons,_and_with_its_donors_numbered": "[O-:2]C(=[O:3])[C@H]([O-:1])[C@@H]([O-:6])C([O-:4])=[O:5]"}, "about": "An equilibrium in water at 25 °C and infinite dilution, of the sort that decides what wet etches, cleans and polishes dissolve and keep in solution. A complex here has one central atom, and is given in its lowest form found, with whatever number of bound waters that has. Ions and ligands are crossed to fill series, so many of these species would really precipitate, polymerise or react further, or form too slowly to be seen, and none of that is considered.", "series": ["Binding of C₄H₄O₆²⁻, to give M(II) with 1 × L-tartrate, at a net charge of 0", "Binding of L, with a charge of −2, to give Ni(II) with 1 × L, at a net charge of 0", "Binding of C₄H₄O₆²⁻, to give Ni(II) with n × L-tartrate, at a net charge of +2 − 2n"], "method": {"solvent": "There are two models of the water, both inside a continuum. The fuller one gives each solute 12 explicit outer waters, beyond any that are bound to its centre. The other has no outer waters. The continuum has no hydrogen bonds, and hydrates small or highly charged ions too weakly, so without outer waters a reaction that neutralises charge is often too favourable by many powers of ten.", "structures": "The learned potential OrbMol-v2, with a cheap continuum and corrections from DFT, searched the number of bound waters, the donors, the protons' places, the shape and the conformation. The lowest forms were then relaxed in B3LYP-D4 by PySCF, in C-PCM water with SMD's radii, with def2-SVP on H to F, def2-TZVP on heavier atoms (less the main groups' f functions), and diffuse functions on N, chalcogens and halogens. They were ranked by their free energy in ωB97M-V, the main method, less 8 kJ/mol for each bound water, which is our estimate of its gain from outer waters. The lowest was given outer waters, as were any close second and any likely form with one or two more bound waters, which may last only among outer ones. The lowest of those was then taken, by that method and the potential's vibrations, or by DFT's own where those were in doubt. It's used in every method. The model with no outer waters uses the form from which that cluster was begun, which needn't be its own lowest. Except under its clusters, a species is described below as it is with no outer waters.", "outer_waters": "The learned potential searched about 250 arrangements of the outer waters on that form, and B3LYP-D4 relaxed the whole of the likeliest cluster in which the solute keeps its protons and ligands. Its vibrations are from one-sided differences of DFT's forces, less the potential's estimate of their anharmonic error. A solute X has the chemical potential of X(H₂O)₁₂, less that of (H₂O)₁₂ at a twelfth of the liquid's concentration. One minimum so stands for the liquid's many arrangements. Bound waters may come off as it relaxes, which leaves more than 12 outer ones, and those further ones are subtracted at water's own chemical potential. The solute's conformation isn't searched again among the waters, so it may keep an inner hydrogen bond that they would really open. A free ligand, or an ion with only water's ligands, usually has the mean of two or three independent searches. Any CCSD(T) value with outer waters is ωB97M-V's, plus what CCSD(T) changes in the reaction without them, in which each proton is for this counted as H₃O⁺ less H₂O. There is none if a species has another form among the waters.", "free_energies": "All methods share the terms for nuclear motion: a rigid rotor with B3LYP-D4's unscaled harmonic vibrations, from differences of its forces, with Grimme's free-rotor entropy for modes under about 100 cm⁻¹. Small imaginary wavenumbers, which waters' nearly free turns often give, count as real. The terms include the spin's multiplicity and the symmetry number, which for a complex and its clusters is that of its donors on the nearest ideal polyhedron, halved if it's chiral and its ligand isn't. A linear complex has the whole molecule's, if that is larger. Other forms, conformers and orbital degeneracy aren't counted. Solutes are at 1 mol/L, and water is the pure liquid.", "energies": "Final energies are single points by PySCF, in the def2-TZVPD basis with density fitting, in SMD's continuum of water at 25 °C, with SMD18's radii for Br and I and at least 2 Å for each metal. Elements past Kr have def2's scalar-relativistic core potentials, and there is no other relativity, no spin–orbit coupling and no counterpoise correction. The second continuum is C-PCM, with 1.2 times the van der Waals radii (1.32 Å for H, and at least 2.4 Å for metals) and no surface tensions. The values in a vacuum are on the same structures. There most ions with two or more negative charges don't bind their last electrons, which only the basis holds in. Open shells are unrestricted. Several fillings of the centre's open shell were tried where its levels lie close.", "water": "With outer waters, a water molecule's chemical potential is the step from (H₂O)₁₂ to (H₂O)₁₃, by the means of about 16 searches of each. Without them, it's that of one molecule in the continuum, at 55.34 mol/L.", "properties": "Charges, spins and Wiberg's bond orders are of ωB97M-V's orbitals in SMD, in intrinsic atomic orbitals that are built on the free atoms' Hartree–Fock orbitals. The frontier levels are that calculation's too, where the lowest empty one is often a diffuse state, and the dipole is about the centre of mass.", "tests": "Of 464 species that were searched again with twice the starts, 13 came out over 14 kJ/mol lower with outer waters, which is 2.5 powers of ten in a constant, and 13 as much higher. The largest fall was 25 kJ/mol. Of 925 searches of outer waters on ions that had several, 1 ended over 25 kJ/mol above their middle one, or the lower of two. Such a stray is left out, but wouldn't be noticed in a complex with a ligand, which nearly always has only one. In 189 reactions with no outer waters, ωB97M-V/def2-QZVPPD was 2.9 kJ/mol from the main method on average (4.2% of their free energies' mean size). In 189 reactions with no outer waters, ωB97M-V by Psi4 was 0.9 kJ/mol from the main method on average (1.3% of their free energies' mean size).", "runs": "The runs below include those on rival forms, whose warnings needn't apply to the forms that are used."}, "results": [{"model": "with 12 outer waters", "equation": "[Ni(H₂O)₆]²⁺ + C₄H₄O₆²⁻ ⇌ [Ni(C₄H₄O₆)(H₂O)₅] + H₂O", "known_error": "Against 553 binding constants that were measured, or follow from measured constants, ωB97M-V's values with 12 outer waters were 2.5 powers of ten off on average (50% of their mean size), with a mean error of +1.8. The other methods' average misses were: PBE0-D3(BJ) 3.3, r²SCAN-D4 2.9, CCSD(T) 2.5 (on 131). Between like-charged cases that differ only in the ion or the ligand, the 2741 changes were off by 67% of their measured mean size, and 92% of the 1754 of a power of ten or more had the right sign. Within one oxidation state, the 2708 changes were off by 67% of their measured mean size, and 92% of the 1736 of a power of ten or more had the right sign. The check of ωB97M-V, whose marks were 2 powers of ten, 50% and 85%, was missed. For the 80 with a ligand that we class, like this one, as binding by three or more donors, the mean error was +6.2, with a standard deviation of 4.0. For the 77 with this case's charges, the mean error was +2.1, with a standard deviation of 2.1. For the 43 with this ion, the mean error was +3.4, with a standard deviation of 2.5. For the 13 with this ligand, the mean error was +1.7, with a standard deviation of 2.1.", "scatter": "Independent searches of one solute's outer waters scatter by about 6 kJ/mol, which here is a standard deviation of about 1.3 in the value.", "log₁₀ K of binding": {"ωB97M-V": 6.2, "PBE0-D3(BJ)": 7.1, "r²SCAN-D4": 7.5}, "agreement": "The 3 methods agree in sign, and span 1.3, or 21% of ωB97M-V's value. They share the structures and the model of the water, whose errors aren't in that spread."}, {"model": "with no outer waters", "equation": "[Ni(H₂O)₆]²⁺ + C₄H₄O₆²⁻ ⇌ [Ni(C₄H₄O₆)(H₂O)₅] + H₂O", "known_error": "Against 553 binding constants that were measured, or follow from measured constants, ωB97M-V's values with no outer waters were 9.3 powers of ten off on average (185% of their mean size), with a mean error of +9.3. The other methods' average misses were: PBE0-D3(BJ) 10.0, r²SCAN-D4 10.1, LC-ωPBE-D3(BJ) 10.4, CCSD(T) 9.1 (on 188). Between like-charged cases that differ only in the ion or the ligand, the 2741 changes were off by 121% of their measured mean size, and 93% of the 1754 of a power of ten or more had the right sign. Within one oxidation state, the 2708 changes were off by 120% of their measured mean size, and 93% of the 1736 of a power of ten or more had the right sign. The check of ωB97M-V, whose marks were 2 powers of ten, 50% and 85%, was missed. For the 80 with a ligand that we class, like this one, as binding by three or more donors, the mean error was +16.8, with a standard deviation of 9.9. For the 77 with this case's charges, the mean error was +10.2, with a standard deviation of 3.4. For the 43 with this ion, the mean error was +9.3, with a standard deviation of 5.4. For the 13 with this ligand, the mean error was +6.7, with a standard deviation of 3.4.", "log₁₀ K of binding": {"ωB97M-V": 10.2, "PBE0-D3(BJ)": 10.5, "r²SCAN-D4": 11.5, "LC-ωPBE-D3(BJ)": 9.7}, "agreement": "The 4 methods agree in sign, and span 1.8, or 18% of ωB97M-V's value. They share the structures and the model of the water, whose errors aren't in that spread.", "in_another_continuum": {"ωB97M-V in C-PCM": 16.9}}], "free_energy's_parts_kJ_per_mol": {"ωB97M-V energy in a vacuum": -1546.3, "ωB97M-V SMD solvation": 1457.9, "B3LYP-D4 nuclear motion, with spin and symmetry": 30.3, "total with no outer waters": -58.1, "ωB97M-V change to the model with outer waters": 22.9, "total with 12 outer waters": -35.2}, "species": [{"species": "[Ni(H₂O)₆]²⁺", "spin": "triplet", "spins_tried": ["triplet"], "ωB97M-V_⟨S²⟩": 2.003, "coordination_number": 6, "shape": "octahedral", "bonds_to_the_centre": [{"donor": "H₂O", "B3LYP-D4_lengths_Å": [2.083, 2.084, 2.085, 2.086, 2.086, 2.088], "ωB97M-V_bond_orders": [0.17, 0.17, 0.17, 0.17, 0.17, 0.16]}], "ωB97M-V_charges_e": {"Ni": 1.42, "H₂O, on average": 0.1}, "ωB97M-V_spin_on_the_centre": 1.78, "most_positive_proton": {"on": "O", "ωB97M-V_charge_e": 0.436, "B3LYP-D4_bond_length_Å": 0.972}, "ωB97M-V_levels_eV": {"highest filled": -11.33, "lowest empty": 0.349}, "ωB97M-V_dipole_D": 3.65, "ωB97M-V_SMD_solvation_energy_kJ_per_mol": -916.6, "B3LYP-D4_zero_point_energy_kJ_per_mol": 390.5, "B3LYP-D4_symmetric_stretch_of_the_bonds_to_the_centre_cm⁻¹": 361, "symmetry_number": 24, "searched": {"relaxations by the learned potential": 264, "constitutions ranked by DFT": 7, "forms that DFT began to relax": 5}, "its_clusters_with_outer_waters": [{"hydrogen_bonds_given_to_the_outer_waters": 12, "hydrogen_bonds_taken_from_them": 6, "ωB97M-V_charge_on_them_e": 0.51, "B3LYP-D4_bonds_to_the_centre_Å": {"H₂O": [2.1, 2.103, 2.104, 2.112, 2.113, 2.114]}, "ωB97M-V_chemical_potential_less_that_with_no_outer_waters_kJ_per_mol": -19.2}, {"hydrogen_bonds_given_to_the_outer_waters": 12, "hydrogen_bonds_taken_from_them": 5, "ωB97M-V_charge_on_them_e": 0.55, "B3LYP-D4_bonds_to_the_centre_Å": {"H₂O": [2.098, 2.099, 2.101, 2.102, 2.119, 2.124]}, "ωB97M-V_chemical_potential_less_that_with_no_outer_waters_kJ_per_mol": -19.9}, {"hydrogen_bonds_given_to_the_outer_waters": 12, "hydrogen_bonds_taken_from_them": 5, "ωB97M-V_charge_on_them_e": 0.56, "B3LYP-D4_bonds_to_the_centre_Å": {"H₂O": [2.079, 2.094, 2.108, 2.108, 2.121, 2.14]}, "ωB97M-V_chemical_potential_less_that_with_no_outer_waters_kJ_per_mol": -19.3}]}, {"species": "C₄H₄O₆²⁻", "spin": "singlet", "the_ligands'_movable_protons_are_on": {"alcohol O": 2}, "most_positive_proton": {"on": "O", "ωB97M-V_charge_e": 0.388, "B3LYP-D4_bond_length_Å": 0.979}, "ωB97M-V_most_negative_donor's_charge_e": -0.76, "ωB97M-V_levels_eV": {"highest filled": -9.441, "lowest empty": 1.04}, "ωB97M-V_dipole_D": 1.06, "ωB97M-V_SMD_solvation_energy_kJ_per_mol": -818.2, "B3LYP-D4_zero_point_energy_kJ_per_mol": 233.3, "symmetry_number": 2, "searched": {"relaxations by the learned potential": 220, "constitutions ranked by DFT": 2, "forms that DFT began to relax": 2}, "its_clusters_with_outer_waters": [{"hydrogen_bonds_given_to_the_outer_waters": 0, "hydrogen_bonds_taken_from_them": 10, "ωB97M-V_charge_on_them_e": -0.6, "ωB97M-V_chemical_potential_less_that_with_no_outer_waters_kJ_per_mol": -13.2}, {"hydrogen_bonds_given_to_the_outer_waters": 0, "hydrogen_bonds_taken_from_them": 9, "ωB97M-V_charge_on_them_e": -0.59, "ωB97M-V_chemical_potential_less_that_with_no_outer_waters_kJ_per_mol": -13.2}, {"hydrogen_bonds_given_to_the_outer_waters": 0, "hydrogen_bonds_taken_from_them": 9, "ωB97M-V_charge_on_them_e": -0.6, "ωB97M-V_chemical_potential_less_that_with_no_outer_waters_kJ_per_mol": -10.6}]}, {"species": "[Ni(C₄H₄O₆)(H₂O)₅]", "spin": "triplet", "spins_tried": ["triplet"], "ωB97M-V_⟨S²⟩": 2.003, "coordination_number": 6, "shape": "octahedral", "opposite_each_other": ["H₂O and H₂O", "H₂O and H₂O", "H₂O and carboxyl O of C₄H₄O₆"], "bonds_to_the_centre": [{"donor": "carboxyl O of C₄H₄O₆", "B3LYP-D4_lengths_Å": [2.052], "ωB97M-V_bond_orders": [0.19]}, {"donor": "H₂O", "B3LYP-D4_lengths_Å": [2.088, 2.094, 2.095, 2.103, 2.106], "ωB97M-V_bond_orders": [0.17, 0.17, 0.17, 0.16, 0.15]}], "ωB97M-V_charges_e": {"Ni": 1.39, "C₄H₄O₆": -1.62, "H₂O, on average": 0.04}, "ωB97M-V_spin_on_the_centre": 1.78, "the_ligands'_movable_protons_are_on": {"alcohol O": 2}, "most_positive_proton": {"on": "O", "ωB97M-V_charge_e": 0.433, "B3LYP-D4_bond_length_Å": 0.971}, "ωB97M-V_levels_eV": {"highest filled": -9.77, "lowest empty": 0.582}, "ωB97M-V_dipole_D": 21.87, "ωB97M-V_SMD_solvation_energy_kJ_per_mol": -246.1, "B3LYP-D4_zero_point_energy_kJ_per_mol": 568.7, "symmetry_number": 4, "searched": {"relaxations by the learned potential": 792, "constitutions ranked by DFT": 87, "forms that DFT began to relax": 10}, "other_forms": [{"form": "[Ni(C₄H₄O₆)(H₂O)₃]", "spin": "triplet", "shape": "octahedral", "donors": {"carboxyl O of C₄H₄O₆": 2, "alcohol OH of C₄H₄O₆": 1, "H₂O": 3}, "the_ligands'_movable_protons_are_on": {"alcohol O, bound to the centre": 1, "alcohol O": 1}, "free_energy_above_it_with_no_outer_waters_kJ_per_mol": {"ωB97M-V": -9.8, "PBE0-D3(BJ)": -6.3, "r²SCAN-D4": -2.1, "LC-ωPBE-D3(BJ)": -16.8}}, {"form": "[Ni(C₄H₄O₆)(H₂O)₄]", "spin": "triplet", "shape": "octahedral", "donors": {"carboxyl O of C₄H₄O₆": 2, "H₂O": 4}, "the_ligands'_movable_protons_are_on": {"alcohol O": 2}, "free_energy_above_it_with_no_outer_waters_kJ_per_mol": {"ωB97M-V": 6.2, "PBE0-D3(BJ)": 9.6, "r²SCAN-D4": 9.4, "LC-ωPBE-D3(BJ)": 6.1}}], "B3LYP-D4_harmonic_wavenumbers_cm⁻¹": "15 44 63 78 86 107 119 131 134 141 144 149 168 170 175 200 209 217 251 259 276 293 309 316 340 343 352 357 368 387 390 412 426 430 460 464 547 576 585 595 602 611 627 632 677 768 830 838 869 908 945 975 1044 1088 1122 1181 1240 1306 1332 1349 1351 1446 1467 1580 1582 1587 1590 1606 1618 1621 3022 3040 3211 3218 3302 3604 3660 3746 3751 3795 3797 3803 3821 3824", "B3LYP-D4_atoms_Å": "Ni 0.000 0.000 0.000; O -0.900 1.804 -0.385; C -1.047 2.292 -1.546; O -1.185 1.636 -2.605; C -1.050 3.824 -1.641; O -0.909 4.231 -2.989; C 0.027 4.496 -0.747; O -0.533 4.908 0.486; C 1.241 3.582 -0.495; O 1.786 3.053 -1.498; O 1.582 3.410 0.708; H -2.026 4.161 -1.245; H 0.384 5.377 -1.308; O -1.635 -0.494 1.227; O 1.677 0.399 -1.178; O 1.047 0.894 1.577; O 0.859 -1.863 0.476; O -0.915 -0.852 -1.681; H -1.035 3.428 -3.528; H 0.046 4.514 1.169; H -1.394 -0.842 2.101; H -2.194 0.280 1.406; H 1.605 -0.002 -2.058; H 1.808 1.374 -1.337; H 0.500 0.990 2.372; H 1.297 1.820 1.317; H 0.213 -2.540 0.735; H 1.478 -1.806 1.223; H -1.133 -0.024 -2.192; H -1.766 -1.267 -1.470", "forms_compared_with_outer_waters": {"about": "Each is from its own search, and as DFT left it. Their free energies are by ωB97M-V and the learned potential's vibrations, and are unsure by about 10 kJ/mol. ", "forms": [{"form": "[Ni(C₄H₄O₆)(H₂O)₅]", "spin": "triplet", "shape": "octahedral", "donors": {"carboxyl O of C₄H₄O₆": 1, "H₂O": 5}, "the_ligands'_movable_protons_are_on": {"alcohol O": 2}, "free_energy_kJ_per_mol": 0}, {"form": "[Ni(C₄H₄O₆)(H₂O)₃]", "spin": "triplet", "shape": "octahedral", "donors": {"carboxyl O of C₄H₄O₆": 2, "alcohol OH of C₄H₄O₆": 1, "H₂O": 3}, "the_ligands'_movable_protons_are_on": {"alcohol O, bound to the centre": 1, "alcohol O": 1}, "free_energy_kJ_per_mol": 1}]}, "its_clusters_with_outer_waters": [{"hydrogen_bonds_given_to_the_outer_waters": 7, "hydrogen_bonds_taken_from_them": 5, "ωB97M-V_charge_on_them_e": 0.17, "B3LYP-D4_bonds_to_the_centre_Å": {"carboxyl O of C₄H₄O₆": [2.07], "H₂O": [2.082, 2.087, 2.097, 2.103, 2.118]}, "ωB97M-V_chemical_potential_less_that_with_no_outer_waters_kJ_per_mol": -17.9}], "the_first_cluster's_B3LYP-D4_atoms_Å": "Ni 0.000 0.000 0.000; O -0.864 1.833 -0.422; C -0.836 2.402 -1.552; O -0.806 1.828 -2.668; C -0.839 3.937 -1.543; O -0.463 4.440 -2.811; C 0.054 4.543 -0.434; O -0.696 4.759 0.753; C 1.294 3.688 -0.116; O 1.986 3.276 -1.077; O 1.511 3.452 1.110; H -1.874 4.248 -1.311; H 0.415 5.512 -0.821; O -1.727 -0.698 0.963; O 1.855 0.573 -0.767; O 0.655 0.877 1.796; O 0.888 -1.855 0.328; O -0.612 -0.707 -1.900; H -0.491 3.678 -3.420; H -0.150 4.375 1.470; H -1.427 -1.176 1.773; H -2.310 0.040 1.299; H 2.269 0.033 -1.495; H 1.991 1.529 -0.971; H -0.001 0.961 2.524; H 0.964 1.789 1.608; H 0.381 -2.653 0.058; H 1.245 -2.013 1.230; H -0.783 0.156 -2.369; H -1.473 -1.180 -1.796; O -0.682 -1.767 3.308; H 0.295 -1.840 3.215; H -0.972 -2.576 3.754; O -3.256 3.739 1.077; H -3.716 4.366 1.655; H -2.350 4.113 0.962; O -1.130 0.841 3.916; H -0.851 1.154 4.790; H -1.026 -0.141 3.924; O -0.426 -3.952 -0.893; H 0.076 -3.738 -1.714; H -0.267 -4.890 -0.712; O -2.691 -2.302 -1.078; H -2.531 -1.793 -0.252; H -2.039 -3.033 -1.022; O 2.075 -1.835 2.815; H 2.628 -2.595 3.050; H 2.683 -1.177 2.384; O 3.119 -1.015 -2.510; H 3.748 -1.391 -1.850; H 2.461 -1.720 -2.695; O 3.581 -0.131 1.303; H 3.834 0.756 1.657; H 2.920 0.097 0.607; O 0.919 -2.698 -2.948; H 0.716 -2.881 -3.878; H 0.356 -1.923 -2.697; O 3.947 2.515 1.989; H 3.961 2.748 2.930; H 3.081 2.860 1.654; O -3.215 1.201 2.126; H -3.210 2.112 1.746; H -2.590 1.233 2.882; O 4.900 -1.757 -0.497; H 4.806 -2.664 -0.169; H 4.534 -1.187 0.221"}], "run_times": ["a search by a learned potential (OrbMol-v2, with a cheap continuum), with single points by B3LYP-D4 in C-PCM water in PySCF, 2 runs (3 to 19 atoms): 18 to 114 s each on 8 vCPUs (AMD EPYC, Intel Xeon).", "relaxation of the likeliest forms by B3LYP-D4 in C-PCM water, in PySCF, 2 runs (14 to 19 atoms): 79 to 481 s each on 8 vCPUs (AMD EPYC).", "a search by a learned potential (OrbMol-v2, with a cheap continuum), with single points and forces by B3LYP-D4 in C-PCM water in PySCF (19 atoms): 189 s on 8 vCPUs (AMD EPYC).", "relaxation of the likeliest forms by B3LYP-D4 in C-PCM water, in PySCF (3 atoms): 17 s on 4 vCPUs (AMD EPYC).", "vibrations by B3LYP-D4 in C-PCM water, in PySCF (3 atoms): 5 s on 4 vCPUs (AMD EPYC).", "def2-TZVPD single points in PySCF, in four functionals in SMD water, and in ωB97M-V also in C-PCM and a vacuum, 6 runs (3 to 19 atoms): 11 to 470 s each on 4 vCPUs (AMD EPYC).", "vibrations by B3LYP-D4 in C-PCM water, in PySCF, 3 runs (14 to 24 atoms): 124 to 1,106 s each on 16 vCPUs (AMD EPYC, Intel Xeon).", "a search of outer waters by a learned potential (OrbMol-v2, with a cheap continuum), 8 runs (50 to 66 atoms): 633 to 1,458 s each on 32 vCPUs (AMD EPYC, Intel Xeon).", "relaxation with outer waters by B3LYP-D4 in C-PCM water, in PySCF, 6 runs (50 to 55 atoms): 886 to 1,260 s each on 16 vCPUs (AMD EPYC, Intel Xeon).", "vibrations with outer waters by B3LYP-D4 in C-PCM water, in PySCF, 22 runs (50 to 66 atoms): 1,319 to 4,034 s each on 32 vCPUs (AMD EPYC, Intel Xeon).", "def2-TZVPD single points in PySCF, in three functionals in SMD water, 6 runs (50 to 55 atoms): 1,059 to 1,486 s each on 16 vCPUs (AMD EPYC, Intel Xeon).", "a search by a learned potential (OrbMol-v2, with a cheap continuum), with single points by B3LYP-D4 in C-PCM water in PySCF, 2 runs (14 to 30 atoms): 129 to 756 s each on 16 vCPUs (AMD EPYC).", "relaxation of the likeliest forms by B3LYP-D4 in C-PCM water, in PySCF, 2 runs (27 to 30 atoms): 221 to 1,715 s each on 16 vCPUs (AMD EPYC, Intel Xeon).", "a search by a learned potential (OrbMol-v2, with a cheap continuum), with single points and forces by B3LYP-D4 in C-PCM water in PySCF, 2 runs (30 atoms): 1,272 to 1,355 s each on 16 vCPUs (AMD EPYC, Intel Xeon).", "def2-TZVPD single points in PySCF, in four functionals in SMD water, and in ωB97M-V also in C-PCM and a vacuum, 5 runs (24 to 30 atoms): 1,138 to 1,891 s each on 8 vCPUs (AMD EPYC, Intel Xeon).", "vibrations by B3LYP-D4 in C-PCM water, in PySCF, 2 runs (27 to 30 atoms): 1,194 to 1,571 s each on 32 vCPUs (AMD EPYC).", "relaxation with outer waters by B3LYP-D4 in C-PCM water, in PySCF, 2 runs (60 to 66 atoms): 1,258 to 2,220 s each on 32 vCPUs (AMD EPYC, Intel Xeon).", "def2-TZVPD single points in PySCF, in three functionals in SMD water, 2 runs (60 to 66 atoms): 1,637 to 1,751 s each on 32 vCPUs (AMD EPYC)."]}